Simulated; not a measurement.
{"material": "amorphous Mg₀.₇P₀.₃O₁.₄₅ on 4H-SiC", "family": "amorphous insulators on GaN and silicon carbide", "design": {"channel": "4H-SiC", "host": "Mg", "guest": "P", "share": 0.3, "nitrogen": 0}, "what": "one periodic stack of amorphous Mg₀.₇P₀.₃O₁.₄₅ and 4H-SiC(0001), with two interfaces", "formula": "Mg32C120H24O79P14Si120", "method": "Quenched from the melt with the learned potential PET-MAD, and partly relaxed in r²SCAN with the channel's inner planes held. The barriers use this stack's line-up, HSE06 edges for the channel, and dielectric-dependent PBE0 edges for the vibrating glass. The channel is two mirrored halves, whose backs are capped with hydrogen and face each other across a gap.", "check_against_measurements": {"summary": "Barriers for holes were compared with 18 photoemission values from three groups, mostly of simple oxides on GaN. A change of insulator within one group's values was 0.63 eV off, against 1.03 eV for predicting no change, but among the metal oxides alone it was hardly better than predicting no change. Barriers for electrons failed the same check (1.6 eV off, no better than no change), and oxynitrides, the interface's own dipole and the other properties are unchecked.", "properties": {"barrier for holes": {"bar": "missed, with an error in a change of 0.63 eV, where 0.5 was allowed and predicting no change gives 1.03", "least_change_taken_as_resolved": "0.65 eV"}}, "failed": {"barrier for electrons": "an error in a change of 1.63 eV, against a bar of 0.50 and 1.60 for predicting no change"}}, "known_limit": "Against 12 measured cases on GaN and SiC, ten of this method's conduction edges were within about 0.8 eV, as often high as low. MgO's was about 3 eV too low, and that of an oxide of Al and Ti 1.5 eV too high. So a change in the barrier for electrons between insulators was no better than predicting none.", "caveats": ["By our own rule, a cell is partly crystallised if its cations' strongest Bragg peak is over half a perfect crystal's. Glassy ones have 0.15 to 0.4 of it, and some lie between.", "The hybrid's gaps of these glasses can miss those of real films by about 2 eV either way. Silica's is 9.9 eV against a measured 8.9 (Afanas'ev and Stesmans, 2000), and MgO's barriers on GaN are 2.3 eV for holes and 0.1 for electrons, against a measured 1.2 and 2.8 (Supardan and colleagues, 2019)."], "why_null": "On GaN, this method put the conduction edge about 3 eV too low for MgO, and 1.5 eV too high for an oxide of Al and Ti, so it gives no barrier for electrons for insulators like those.", "quench_ps": 14.1, "partly_crystallised": false, "strongest_bragg_peak_of_the_cations": 0.3, "barriers_ev": {"electrons": null, "holes": 2.687}, "r2scan_gap_at_one_k_point_ev": 1.956, "largest_force_left_ev_angstrom": 0.172, "structure_from_learned_potential": {"lattice_angstrom": [[9.228, 5.328, 0.0], [-9.228, 5.328, 0.0], [0.0, 0.0, 45.117]], "sites_fractional": [["Si", 0.0014, 0.5049, 0.6072], ["Si", 0.168, 0.839, 0.6075], ["Si", 0.0042, 0.0051, 0.6062], ["Si", 0.1673, 0.3347, 0.6075], ["Si", 0.3333, 0.6663, 0.6078], ["Si", 0.337, 0.172, 0.6084], ["Si", 0.5019, 0.5037, 0.607], ["Si", 0.6668, 0.8375, 0.6065], ["Si", 0.4964, 0.9954, 0.6078], ["Si", 0.6625, 0.3298, 0.608], ["Si", 0.8329, 0.6708, 0.6062], ["Si", 0.834, 0.171, 0.6075], ["C", 0.1679, 0.6712, 0.5942], ["C", 0.3332, 0.0032, 0.5939], ["C", 0.1702, 0.1702, 0.5932], ["C", 0.3335, 0.5007, 0.5933], ["C", 0.4986, 0.8318, 0.593], ["C", 0.5021, 0.3362, 0.5936], ["C", 0.6681, 0.6707, 0.593], ["C", 0.8351, 0.0049, 0.5938], ["C", 0.6659, 0.1661, 0.5941], ["C", 0.831, 0.5005, 0.5947], ["C", 0.0006, 0.835, 0.5933], ["C", 1.0, 0.3364, 0.5939], ["Si", 0.1673, 0.6678, 0.5518], ["Si", 0.333, 0.0005, 0.5519], ["Si", 0.1679, 0.1676, 0.5516], ["Si", 0.3333, 0.5, 0.5517], ["Si", 0.4993, 0.8327, 0.5515], ["Si", 0.5, 0.3335, 0.5517], ["Si", 0.6667, 0.6672, 0.5513], ["Si", 0.8335, 0.0014, 0.5516], ["Si", 0.6665, 0.1664, 0.5518], ["Si", 0.8324, 0.4997, 0.5518], ["Si", 0.0004, 0.8336, 0.5513], ["Si", 0.9998, 0.3335, 0.5517], ["C", 0.1667, 0.5, 0.5378], ["C", 0.3333, 0.8333, 0.5378], ["C", 0.1667, 1.0, 0.5378], ["C", 0.3333, 0.3333, 0.5378], ["C", 0.5, 0.6667, 0.5378], ["C", 0.5, 0.1667, 0.5378], ["C", 0.6667, 0.5, 0.5378], ["C", 0.8333, 0.8333, 0.5378], ["C", 0.6667, 1.0, 0.5378], ["C", 0.8333, 0.3333, 0.5378], ["C", 0.0, 0.6667, 0.5378], ["C", 0.0, 0.1667, 0.5378], ["Si", 0.1667, 0.5, 0.4958], ["Si", 0.3333, 0.8333, 0.4958], ["Si", 0.1667, 1.0, 0.4958], ["Si", 0.3333, 0.3333, 0.4958], ["Si", 0.5, 0.6667, 0.4958], ["Si", 0.5, 0.1667, 0.4958], ["Si", 0.6667, 0.5, 0.4958], ["Si", 0.8333, 0.8333, 0.4958], ["Si", 0.6667, 1.0, 0.4958], ["Si", 0.8333, 0.3333, 0.4958], ["Si", 0.0, 0.6667, 0.4958], ["Si", 0.0, 0.1667, 0.4958], ["C", 0.1667, 0.6667, 0.4818], ["C", 0.3333, 0.0, 0.4818], ["C", 0.1667, 0.1667, 0.4818], ["C", 0.3333, 0.5, 0.4818], ["C", 0.5, 0.8333, 0.4818], ["C", 0.5, 0.3333, 0.4818], ["C", 0.6667, 0.6667, 0.4818], ["C", 0.8333, 0.0, 0.4818], ["C", 0.6667, 0.1667, 0.4818], ["C", 0.8333, 0.5, 0.4818], ["C", 0.0, 0.8333, 0.4818], ["C", 0.0, 0.3333, 0.4818], ["Si", 0.1667, 0.6667, 0.44], ["Si", 0.3333, 0.0, 0.44], ["Si", 0.1667, 0.1667, 0.44], ["Si", 0.3333, 0.5, 0.44], ["Si", 0.5, 0.8333, 0.44], ["Si", 0.5, 0.3333, 0.44], ["Si", 0.6667, 0.6667, 0.44], ["Si", 0.8333, 0.0, 0.44], ["Si", 0.6667, 0.1667, 0.44], ["Si", 0.8333, 0.5, 0.44], ["Si", 0.0, 0.8333, 0.44], ["Si", 0.0, 0.3333, 0.44], ["C", 1.0, 0.5, 0.4262], ["C", 0.1667, 0.8333, 0.4262], ["C", 0.0, 0.0, 0.4262], ["C", 0.1667, 0.3333, 0.4262], ["C", 0.3333, 0.6667, 0.4262], ["C", 0.3333, 0.1667, 0.4262], ["C", 0.5, 0.5, 0.4262], ["C", 0.6667, 0.8333, 0.4262], ["C", 0.5, 1.0, 0.4262], ["C", 0.6667, 0.3333, 0.4262], ["C", 0.8333, 0.6667, 0.4262], ["C", 0.8333, 0.1667, 0.4262], ["Si", 1.0, 0.5, 0.3842], ["Si", 0.1667, 0.8333, 0.3842], ["Si", 0.0, 0.0, 0.3842], ["Si", 0.1667, 0.3333, 0.3842], ["Si", 0.3333, 0.6667, 0.3842], ["Si", 0.3333, 0.1667, 0.3842], ["Si", 0.5, 0.5, 0.3842], ["Si", 0.6667, 0.8333, 0.3842], ["Si", 0.5, 1.0, 0.3842], ["Si", 0.6667, 0.3333, 0.3842], ["Si", 0.8333, 0.6667, 0.3842], ["Si", 0.8333, 0.1667, 0.3842], ["C", 0.1667, 0.6667, 0.3702], ["C", 0.3333, 0.0, 0.3702], ["C", 0.1667, 0.1667, 0.3702], ["C", 0.3333, 0.5, 0.3702], ["C", 0.5, 0.8333, 0.3702], ["C", 0.5, 0.3333, 0.3702], ["C", 0.6667, 0.6667, 0.3702], ["C", 0.8333, 0.0, 0.3702], ["C", 0.6667, 0.1667, 0.3702], ["C", 0.8333, 0.5, 0.3702], ["C", 0.0, 0.8333, 0.3702], ["C", 0.0, 0.3333, 0.3702], ["H", 0.1667, 0.6667, 0.3465], ["H", 0.3333, 0.0, 0.3465], ["H", 0.1667, 0.1667, 0.3465], ["H", 0.3333, 0.5, 0.3465], ["H", 0.5, 0.8333, 0.3465], ["H", 0.5, 0.3333, 0.3465], ["H", 0.6667, 0.6667, 0.3465], ["H", 0.8333, 0.0, 0.3465], ["H", 0.6667, 0.1667, 0.3465], ["H", 0.8333, 0.5, 0.3465], ["H", 0.0, 0.8333, 0.3465], ["H", 0.0, 0.3333, 0.3465], ["Si", 0.0028, 0.5035, 0.997], ["Si", 0.1639, 0.8356, 0.9968], ["Si", 0.9948, 0.9972, 0.9995], ["Si", 0.1646, 0.3322, 0.0073], ["Si", 0.3315, 0.6692, 0.9976], ["Si", 0.332, 0.1727, 0.9996], ["Si", 0.5037, 0.4986, 0.9988], ["Si", 0.6671, 0.8434, 0.9988], ["Si", 0.4969, 0.0142, 0.9958], ["Si", 0.6688, 0.337, 0.0001], ["Si", 0.8335, 0.6697, 0.0087], ["Si", 0.8276, 0.1697, 0.9985], ["C", 0.1671, 0.6692, 0.0122], ["C", 0.329, 0.0022, 0.0127], ["C", 0.1613, 0.1642, 0.0146], ["C", 0.335, 0.5019, 0.0123], ["C", 0.4969, 0.8387, 0.0112], ["C", 0.502, 0.3362, 0.0145], ["C", 0.6653, 0.6718, 0.0136], ["C", 0.8325, 0.0051, 0.0137], ["C", 0.6655, 0.1698, 0.0139], ["C", 0.837, 0.5037, 0.0141], ["C", 0.0006, 0.836, 0.0147], ["C", 0.9979, 0.335, 0.0132], ["Si", 0.1675, 0.6679, 0.0546], ["Si", 0.3334, 0.0001, 0.0546], ["Si", 0.1655, 0.1656, 0.0566], ["Si", 0.3342, 0.5009, 0.0559], ["Si", 0.4989, 0.8354, 0.0543], ["Si", 0.5005, 0.3332, 0.0557], ["Si", 0.6659, 0.6677, 0.0563], ["Si", 0.8327, 0.0012, 0.0554], ["Si", 0.6653, 0.1659, 0.0553], ["Si", 0.8344, 0.5001, 0.0564], ["Si", 0.0012, 0.8345, 0.0566], ["Si", 0.999, 0.3333, 0.056], ["C", 0.1667, 0.5, 0.0696], ["C", 0.3333, 0.8333, 0.0696], ["C", 0.1667, 1.0, 0.0696], ["C", 0.3333, 0.3333, 0.0696], ["C", 0.5, 0.6667, 0.0696], ["C", 0.5, 0.1667, 0.0696], ["C", 0.6667, 0.5, 0.0696], ["C", 0.8333, 0.8333, 0.0696], ["C", 0.6667, 1.0, 0.0696], ["C", 0.8333, 0.3333, 0.0696], ["C", 0.0, 0.6667, 0.0696], ["C", 0.0, 0.1667, 0.0696], ["Si", 0.1667, 0.5, 0.1116], ["Si", 0.3333, 0.8333, 0.1116], ["Si", 0.1667, 1.0, 0.1116], ["Si", 0.3333, 0.3333, 0.1116], ["Si", 0.5, 0.6667, 0.1116], ["Si", 0.5, 0.1667, 0.1116], ["Si", 0.6667, 0.5, 0.1116], ["Si", 0.8333, 0.8333, 0.1116], ["Si", 0.6667, 1.0, 0.1116], ["Si", 0.8333, 0.3333, 0.1116], ["Si", 0.0, 0.6667, 0.1116], ["Si", 0.0, 0.1667, 0.1116], ["C", 0.1667, 0.6667, 0.1256], ["C", 0.3333, 0.0, 0.1256], ["C", 0.1667, 0.1667, 0.1256], ["C", 0.3333, 0.5, 0.1256], ["C", 0.5, 0.8333, 0.1256], ["C", 0.5, 0.3333, 0.1256], ["C", 0.6667, 0.6667, 0.1256], ["C", 0.8333, 0.0, 0.1256], ["C", 0.6667, 0.1667, 0.1256], ["C", 0.8333, 0.5, 0.1256], ["C", 0.0, 0.8333, 0.1256], ["C", 0.0, 0.3333, 0.1256], ["Si", 0.1667, 0.6667, 0.1674], ["Si", 0.3333, 0.0, 0.1674], ["Si", 0.1667, 0.1667, 0.1674], ["Si", 0.3333, 0.5, 0.1674], ["Si", 0.5, 0.8333, 0.1674], ["Si", 0.5, 0.3333, 0.1674], ["Si", 0.6667, 0.6667, 0.1674], ["Si", 0.8333, 0.0, 0.1674], ["Si", 0.6667, 0.1667, 0.1674], ["Si", 0.8333, 0.5, 0.1674], ["Si", 0.0, 0.8333, 0.1674], ["Si", 0.0, 0.3333, 0.1674], ["C", 1.0, 0.5, 0.1813], ["C", 0.1667, 0.8333, 0.1813], ["C", 0.0, 0.0, 0.1813], ["C", 0.1667, 0.3333, 0.1813], ["C", 0.3333, 0.6667, 0.1813], ["C", 0.3333, 0.1667, 0.1813], ["C", 0.5, 0.5, 0.1813], ["C", 0.6667, 0.8333, 0.1813], ["C", 0.5, 1.0, 0.1813], ["C", 0.6667, 0.3333, 0.1813], ["C", 0.8333, 0.6667, 0.1813], ["C", 0.8333, 0.1667, 0.1813], ["Si", 1.0, 0.5, 0.2232], ["Si", 0.1667, 0.8333, 0.2232], ["Si", 0.0, 0.0, 0.2232], ["Si", 0.1667, 0.3333, 0.2232], ["Si", 0.3333, 0.6667, 0.2232], ["Si", 0.3333, 0.1667, 0.2232], ["Si", 0.5, 0.5, 0.2232], ["Si", 0.6667, 0.8333, 0.2232], ["Si", 0.5, 1.0, 0.2232], ["Si", 0.6667, 0.3333, 0.2232], ["Si", 0.8333, 0.6667, 0.2232], ["Si", 0.8333, 0.1667, 0.2232], ["C", 0.1667, 0.6667, 0.2372], ["C", 0.3333, 0.0, 0.2372], ["C", 0.1667, 0.1667, 0.2372], ["C", 0.3333, 0.5, 0.2372], ["C", 0.5, 0.8333, 0.2372], ["C", 0.5, 0.3333, 0.2372], ["C", 0.6667, 0.6667, 0.2372], ["C", 0.8333, 0.0, 0.2372], ["C", 0.6667, 0.1667, 0.2372], ["C", 0.8333, 0.5, 0.2372], ["C", 0.0, 0.8333, 0.2372], ["C", 0.0, 0.3333, 0.2372], ["H", 0.1667, 0.6667, 0.2609], ["H", 0.3333, 0.0, 0.2609], ["H", 0.1667, 0.1667, 0.2609], ["H", 0.3333, 0.5, 0.2609], ["H", 0.5, 0.8333, 0.2609], ["H", 0.5, 0.3333, 0.2609], ["H", 0.6667, 0.6667, 0.2609], ["H", 0.8333, 0.0, 0.2609], ["H", 0.6667, 0.1667, 0.2609], ["H", 0.8333, 0.5, 0.2609], ["H", 0.0, 0.8333, 0.2609], ["H", 0.0, 0.3333, 0.2609], ["O", 0.0113, 0.0098, 0.6418], ["O", 0.9188, 0.3389, 0.6924], ["O", 0.1846, 0.2389, 0.8239], ["O", 0.6333, 0.5882, 0.8638], ["O", 0.5344, 0.2474, 0.7019], ["P", 0.6135, 0.3936, 0.7877], ["P", 0.7514, 0.2304, 0.873], ["Mg", 0.1515, 0.0479, 0.7348], ["O", 0.5334, 0.1177, 0.748], ["O", 0.0486, 0.1576, 0.746], ["O", 0.5506, 0.6872, 0.7946], ["O", 0.8227, 0.8649, 0.8409], ["Mg", 0.9236, 0.6019, 0.8143], ["Mg", 0.2659, 0.2952, 0.7817], ["O", 0.9088, 0.0884, 0.7962], ["O", 0.5484, 0.2883, 0.9137], ["O", 0.0109, 0.7906, 0.8925], ["Mg", 0.8425, 0.9383, 0.6654], ["O", 0.1121, 0.5766, 0.755], ["O", 0.9457, 0.1191, 0.6883], ["O", 0.995, 0.7175, 0.6872], ["O", 0.7286, 0.5443, 0.7979], ["Mg", 0.8343, 0.4297, 0.6674], ["O", 0.4998, 0.0531, 0.961], ["P", 0.3451, 0.4642, 0.712], ["O", 0.3669, 0.4568, 0.7452], ["O", 0.0389, 0.6664, 0.8493], ["O", 0.3201, 0.1998, 0.9658], ["O", 0.1531, 0.9905, 0.6907], ["O", 0.3636, 0.345, 0.8673], ["Mg", 0.5485, 0.1239, 0.6707], ["Mg", 0.5627, 0.3777, 0.8748], ["Mg", 0.5068, 0.6805, 0.6623], ["O", 0.061, 0.2317, 0.9264], ["Mg", 0.6041, 0.6858, 0.9399], ["O", 0.0043, 0.5101, 0.6434], ["O", 0.3515, 0.1982, 0.7428], ["Mg", 0.5147, 0.6753, 0.7536], ["P", 0.108, 0.8183, 0.8654], ["O", 0.4625, 0.3489, 0.7973], ["P", 0.1528, 0.855, 0.679], ["O", 0.6279, 0.0825, 0.8844], ["Mg", 0.504, 0.3656, 0.6687], ["O", 0.9807, 0.9744, 0.9642], ["Mg", 0.4557, 0.8992, 0.8801], ["O", 0.7407, 0.5225, 0.6878], ["Mg", 0.2633, 0.7666, 0.7361], ["O", 0.8411, 0.3014, 0.9015], ["O", 0.3288, 0.6523, 0.644], ["P", 0.3331, 0.6713, 0.9261], ["Mg", 0.7411, 0.987, 0.8343], ["O", 0.1185, 0.9397, 0.8467], ["Mg", 0.6508, 0.4652, 0.9379], ["O", 0.8296, 0.179, 0.6462], ["Mg", 0.6267, 0.9999, 0.738], ["P", 0.1632, 0.9043, 0.7826], ["O", 0.257, 0.8202, 0.6938], ["Mg", 0.0219, 0.0124, 0.8224], ["O", 0.6754, 0.8559, 0.9629], ["O", 0.1865, 0.5769, 0.9117], ["O", 0.1449, 0.3936, 0.7794], ["O", 0.6555, 0.2822, 0.7972], ["Mg", 0.2175, 0.6413, 0.8529], ["P", 0.8987, 0.0951, 0.7621], ["O", 0.3018, 0.9278, 0.7975], ["O", 0.148, 0.042, 0.7841], ["Mg", 0.6675, 0.2027, 0.9365], ["Mg", 0.1586, 0.4932, 0.6641], ["O", 0.3472, 0.1878, 0.6446], ["Mg", 0.3683, 0.1339, 0.9322], ["O", 0.8182, 0.1701, 0.9624], ["O", 0.7695, 0.6763, 0.9254], ["O", 0.6691, 0.8404, 0.6427], ["O", 0.1621, 0.8508, 0.6449], ["O", 0.9698, 0.4553, 0.8013], ["Mg", 0.8122, 0.7626, 0.8824], ["O", 0.1397, 0.8288, 0.962], ["O", 0.5145, 0.5168, 0.643], ["P", 0.8499, 0.1819, 0.6812], ["O", 0.1841, 0.0839, 0.9111], ["Mg", 0.8177, 0.2402, 0.8043], ["O", 0.2348, 0.6384, 0.806], ["O", 0.8324, 0.1954, 0.8483], ["O", 0.4561, 0.8159, 0.7457], ["O", 0.4429, 0.7503, 0.8527], ["P", 0.1215, 0.5201, 0.7864], ["Mg", 0.8503, 0.0244, 0.9444], ["P", 0.0687, 0.1228, 0.9056], ["O", 0.1761, 0.8845, 0.7485], ["O", 0.6958, 0.0914, 0.694], ["O", 0.4782, 0.6075, 0.7023], ["O", 0.4374, 0.6186, 0.9139], ["Mg", 0.0459, 0.3679, 0.7367], ["O", 0.7974, 0.7823, 0.6918], ["Mg", 0.6738, 0.6767, 0.8232], ["O", 0.6101, 0.0028, 0.8074], ["P", 0.2185, 0.3104, 0.8541], ["O", 0.0013, 0.4876, 0.9624], ["O", 0.3287, 0.6468, 0.961], ["P", 0.8341, 0.6776, 0.6783], ["Mg", 0.4972, 0.0788, 0.793], ["O", 0.6999, 0.3257, 0.8584], ["O", 0.4863, 0.9812, 0.6428], ["O", 0.3293, 0.336, 0.6935], ["Mg", 0.4454, 0.5799, 0.8708], ["O", 0.8535, 0.2132, 0.7566], ["O", 0.6537, 0.3164, 0.6451], ["Mg", 0.171, 0.1721, 0.6655], ["O", 0.4052, 0.8308, 0.9202], ["O", 0.7838, 0.9558, 0.7478], ["Mg", 0.9944, 0.8292, 0.9354], ["O", 0.0229, 0.7786, 0.7934], ["P", 0.5027, 0.2325, 0.7353], ["Mg", 0.4551, 0.7891, 0.8082], ["O", 0.5276, 0.513, 0.9637], ["O", 0.0869, 0.1881, 0.8728], ["O", 0.2039, 0.471, 0.7062], ["O", 0.2591, 0.8435, 0.8722], ["O", 0.9144, 0.9857, 0.9052], ["O", 0.217, 0.4527, 0.8559], ["O", 0.1587, 0.3305, 0.6436], ["Mg", 0.0169, 0.396, 0.9271], ["O", 0.8389, 0.6839, 0.6437], ["O", 0.6933, 0.3555, 0.9652], ["O", 0.6126, 0.3848, 0.7512]]}, "structure_after_r2scan": {"lattice_angstrom": [[9.228, 5.328, 0.0], [-9.228, 5.328, 0.0], [0.0, 0.0, 45.117]], "sites_fractional": [["Si", 0.0016, 0.5015, 0.6074], ["Si", 0.1668, 0.8332, 0.6079], ["Si", 0.0041, 0.0024, 0.6074], ["Si", 0.1671, 0.3333, 0.6079], ["Si", 0.3341, 0.6641, 0.6076], ["Si", 0.3357, 0.1686, 0.6087], ["Si", 0.5013, 0.5008, 0.6072], ["Si", 0.6676, 0.8358, 0.6069], ["Si", 0.4948, 0.9921, 0.6079], ["Si", 0.6621, 0.3265, 0.6083], ["Si", 0.8313, 0.6673, 0.6063], ["Si", 0.8347, 0.1693, 0.607], ["C", 0.1679, 0.6681, 0.5941], ["C", 0.3311, 0.9996, 0.5942], ["C", 0.169, 0.1678, 0.5937], ["C", 0.3335, 0.4983, 0.5932], ["C", 0.4995, 0.8303, 0.593], ["C", 0.5014, 0.3333, 0.5938], ["C", 0.6676, 0.6684, 0.5931], ["C", 0.8358, 0.0028, 0.594], ["C", 0.6652, 0.1632, 0.5941], ["C", 0.831, 0.4982, 0.5949], ["C", 0.0001, 0.8323, 0.594], ["C", 0.0003, 0.3345, 0.5935], ["Si", 0.1673, 0.6672, 0.5519], ["Si", 0.3325, 0.9998, 0.5521], ["Si", 0.1676, 0.1671, 0.5519], ["Si", 0.3333, 0.4994, 0.5517], ["Si", 0.4996, 0.8324, 0.5517], ["Si", 0.5, 0.3331, 0.5519], ["Si", 0.6665, 0.6669, 0.5515], ["Si", 0.8337, 0.0008, 0.5518], ["Si", 0.6662, 0.1659, 0.5519], ["Si", 0.8324, 0.4992, 0.552], ["Si", 0.0003, 0.8333, 0.5517], ["Si", 0.0001, 0.3334, 0.5517], ["C", 0.1667, 0.5, 0.5378], ["C", 0.3333, 0.8333, 0.5378], ["C", 0.1667, 1.0, 0.5378], ["C", 0.3333, 0.3333, 0.5378], ["C", 0.5, 0.6667, 0.5378], ["C", 0.5, 0.1667, 0.5378], ["C", 0.6667, 0.5, 0.5378], ["C", 0.8333, 0.8333, 0.5378], ["C", 0.6667, 1.0, 0.5378], ["C", 0.8333, 0.3333, 0.5378], ["C", 0.0, 0.6667, 0.5378], ["C", 0.0, 0.1667, 0.5378], ["Si", 0.1667, 0.5, 0.4958], ["Si", 0.3333, 0.8333, 0.4958], ["Si", 0.1667, 1.0, 0.4958], ["Si", 0.3333, 0.3333, 0.4958], ["Si", 0.5, 0.6667, 0.4958], ["Si", 0.5, 0.1667, 0.4958], ["Si", 0.6667, 0.5, 0.4958], ["Si", 0.8333, 0.8333, 0.4958], ["Si", 0.6667, 1.0, 0.4958], ["Si", 0.8333, 0.3333, 0.4958], ["Si", 0.0, 0.6667, 0.4958], ["Si", 0.0, 0.1667, 0.4958], ["C", 0.1667, 0.6667, 0.4818], ["C", 0.3333, 0.0, 0.4818], ["C", 0.1667, 0.1667, 0.4818], ["C", 0.3333, 0.5, 0.4818], ["C", 0.5, 0.8333, 0.4818], ["C", 0.5, 0.3333, 0.4818], ["C", 0.6667, 0.6667, 0.4818], ["C", 0.8333, 0.0, 0.4818], ["C", 0.6667, 0.1667, 0.4818], ["C", 0.8333, 0.5, 0.4818], ["C", 0.0, 0.8333, 0.4818], ["C", 0.0, 0.3333, 0.4818], ["Si", 0.1667, 0.6667, 0.44], ["Si", 0.3333, 0.0, 0.44], ["Si", 0.1667, 0.1667, 0.44], ["Si", 0.3333, 0.5, 0.44], ["Si", 0.5, 0.8333, 0.44], ["Si", 0.5, 0.3333, 0.44], ["Si", 0.6667, 0.6667, 0.44], ["Si", 0.8333, 0.0, 0.44], ["Si", 0.6667, 0.1667, 0.44], ["Si", 0.8333, 0.5, 0.44], ["Si", 0.0, 0.8333, 0.44], ["Si", 0.0, 0.3333, 0.44], ["C", 1.0, 0.5, 0.4262], ["C", 0.1667, 0.8333, 0.4262], ["C", 0.0, 0.0, 0.4262], ["C", 0.1667, 0.3333, 0.4262], ["C", 0.3333, 0.6667, 0.4262], ["C", 0.3333, 0.1667, 0.4262], ["C", 0.5, 0.5, 0.4262], ["C", 0.6667, 0.8333, 0.4262], ["C", 0.5, 1.0, 0.4262], ["C", 0.6667, 0.3333, 0.4262], ["C", 0.8333, 0.6667, 0.4262], ["C", 0.8333, 0.1667, 0.4262], ["Si", 1.0, 0.5, 0.3842], ["Si", 0.1667, 0.8333, 0.3842], ["Si", 0.0, 0.0, 0.3842], ["Si", 0.1667, 0.3333, 0.3842], ["Si", 0.3333, 0.6667, 0.3842], ["Si", 0.3333, 0.1667, 0.3842], ["Si", 0.5, 0.5, 0.3842], ["Si", 0.6667, 0.8333, 0.3842], ["Si", 0.5, 1.0, 0.3842], ["Si", 0.6667, 0.3333, 0.3842], ["Si", 0.8333, 0.6667, 0.3842], ["Si", 0.8333, 0.1667, 0.3842], ["C", 0.1667, 0.6667, 0.3702], ["C", 0.3333, 0.0, 0.3702], ["C", 0.1667, 0.1667, 0.3702], ["C", 0.3333, 0.5, 0.3702], ["C", 0.5, 0.8333, 0.3702], ["C", 0.5, 0.3333, 0.3702], ["C", 0.6667, 0.6667, 0.3702], ["C", 0.8333, 0.0, 0.3702], ["C", 0.6667, 0.1667, 0.3702], ["C", 0.8333, 0.5, 0.3702], ["C", 0.0, 0.8333, 0.3702], ["C", 0.0, 0.3333, 0.3702], ["H", 0.1667, 0.6667, 0.3465], ["H", 0.3333, 0.0, 0.3465], ["H", 0.1667, 0.1667, 0.3465], ["H", 0.3333, 0.5, 0.3465], ["H", 0.5, 0.8333, 0.3465], ["H", 0.5, 0.3333, 0.3465], ["H", 0.6667, 0.6667, 0.3465], ["H", 0.8333, 0.0, 0.3465], ["H", 0.6667, 0.1667, 0.3465], ["H", 0.8333, 0.5, 0.3465], ["H", 0.0, 0.8333, 0.3465], ["H", 0.0, 0.3333, 0.3465], ["Si", 0.0026, 0.5001, 0.9971], ["Si", 0.1651, 0.8344, 0.9971], ["Si", 0.9945, 0.9938, 0.9994], ["Si", 0.1651, 0.3312, 0.0071], ["Si", 0.3315, 0.6667, 0.9982], ["Si", 0.3332, 0.1701, 0.9993], ["Si", 0.5017, 0.496, 0.9992], ["Si", 0.6674, 0.8413, 0.9988], ["Si", 0.4971, 0.0081, 0.9967], ["Si", 0.6682, 0.3349, 0.0003], ["Si", 0.8335, 0.6676, 0.0077], ["Si", 0.8305, 0.168, 0.9987], ["C", 0.167, 0.6673, 0.0121], ["C", 0.3303, 0.0005, 0.013], ["C", 0.1623, 0.1632, 0.014], ["C", 0.3345, 0.5006, 0.0129], ["C", 0.4973, 0.8356, 0.0116], ["C", 0.5014, 0.3341, 0.0146], ["C", 0.6654, 0.6698, 0.0133], ["C", 0.833, 0.0029, 0.0137], ["C", 0.6665, 0.1676, 0.0137], ["C", 0.8366, 0.5018, 0.014], ["C", 0.0007, 0.8333, 0.0147], ["C", 0.9985, 0.3332, 0.0137], ["Si", 0.1672, 0.6675, 0.0545], ["Si", 0.3335, 0.9997, 0.0546], ["Si", 0.1654, 0.1653, 0.0562], ["Si", 0.3338, 0.5003, 0.056], ["Si", 0.499, 0.8348, 0.0544], ["Si", 0.5003, 0.3328, 0.0556], ["Si", 0.6663, 0.6673, 0.0561], ["Si", 0.8328, 0.0008, 0.0553], ["Si", 0.6656, 0.1656, 0.0552], ["Si", 0.8345, 0.5003, 0.0562], ["Si", 0.0008, 0.8336, 0.0565], ["Si", 0.9992, 0.3329, 0.0561], ["C", 0.1667, 0.5, 0.0696], ["C", 0.3333, 0.8333, 0.0696], ["C", 0.1667, 1.0, 0.0696], ["C", 0.3333, 0.3333, 0.0696], ["C", 0.5, 0.6667, 0.0696], ["C", 0.5, 0.1667, 0.0696], ["C", 0.6667, 0.5, 0.0696], ["C", 0.8333, 0.8333, 0.0696], ["C", 0.6667, 1.0, 0.0696], ["C", 0.8333, 0.3333, 0.0696], ["C", 0.0, 0.6667, 0.0696], ["C", 0.0, 0.1667, 0.0696], ["Si", 0.1667, 0.5, 0.1116], ["Si", 0.3333, 0.8333, 0.1116], ["Si", 0.1667, 1.0, 0.1116], ["Si", 0.3333, 0.3333, 0.1116], ["Si", 0.5, 0.6667, 0.1116], ["Si", 0.5, 0.1667, 0.1116], ["Si", 0.6667, 0.5, 0.1116], ["Si", 0.8333, 0.8333, 0.1116], ["Si", 0.6667, 1.0, 0.1116], ["Si", 0.8333, 0.3333, 0.1116], ["Si", 0.0, 0.6667, 0.1116], ["Si", 0.0, 0.1667, 0.1116], ["C", 0.1667, 0.6667, 0.1256], ["C", 0.3333, 0.0, 0.1256], ["C", 0.1667, 0.1667, 0.1256], ["C", 0.3333, 0.5, 0.1256], ["C", 0.5, 0.8333, 0.1256], ["C", 0.5, 0.3333, 0.1256], ["C", 0.6667, 0.6667, 0.1256], ["C", 0.8333, 0.0, 0.1256], ["C", 0.6667, 0.1667, 0.1256], ["C", 0.8333, 0.5, 0.1256], ["C", 0.0, 0.8333, 0.1256], ["C", 0.0, 0.3333, 0.1256], ["Si", 0.1667, 0.6667, 0.1674], ["Si", 0.3333, 0.0, 0.1674], ["Si", 0.1667, 0.1667, 0.1674], ["Si", 0.3333, 0.5, 0.1674], ["Si", 0.5, 0.8333, 0.1674], ["Si", 0.5, 0.3333, 0.1674], ["Si", 0.6667, 0.6667, 0.1674], ["Si", 0.8333, 0.0, 0.1674], ["Si", 0.6667, 0.1667, 0.1674], ["Si", 0.8333, 0.5, 0.1674], ["Si", 0.0, 0.8333, 0.1674], ["Si", 0.0, 0.3333, 0.1674], ["C", 1.0, 0.5, 0.1813], ["C", 0.1667, 0.8333, 0.1813], ["C", 0.0, 0.0, 0.1813], ["C", 0.1667, 0.3333, 0.1813], ["C", 0.3333, 0.6667, 0.1813], ["C", 0.3333, 0.1667, 0.1813], ["C", 0.5, 0.5, 0.1813], ["C", 0.6667, 0.8333, 0.1813], ["C", 0.5, 1.0, 0.1813], ["C", 0.6667, 0.3333, 0.1813], ["C", 0.8333, 0.6667, 0.1813], ["C", 0.8333, 0.1667, 0.1813], ["Si", 1.0, 0.5, 0.2232], ["Si", 0.1667, 0.8333, 0.2232], ["Si", 0.0, 0.0, 0.2232], ["Si", 0.1667, 0.3333, 0.2232], ["Si", 0.3333, 0.6667, 0.2232], ["Si", 0.3333, 0.1667, 0.2232], ["Si", 0.5, 0.5, 0.2232], ["Si", 0.6667, 0.8333, 0.2232], ["Si", 0.5, 1.0, 0.2232], ["Si", 0.6667, 0.3333, 0.2232], ["Si", 0.8333, 0.6667, 0.2232], ["Si", 0.8333, 0.1667, 0.2232], ["C", 0.1667, 0.6667, 0.2372], ["C", 0.3333, 0.0, 0.2372], ["C", 0.1667, 0.1667, 0.2372], ["C", 0.3333, 0.5, 0.2372], ["C", 0.5, 0.8333, 0.2372], ["C", 0.5, 0.3333, 0.2372], ["C", 0.6667, 0.6667, 0.2372], ["C", 0.8333, 0.0, 0.2372], ["C", 0.6667, 0.1667, 0.2372], ["C", 0.8333, 0.5, 0.2372], ["C", 0.0, 0.8333, 0.2372], ["C", 0.0, 0.3333, 0.2372], ["H", 0.1667, 0.6667, 0.2609], ["H", 0.3333, 0.0, 0.2609], ["H", 0.1667, 0.1667, 0.2609], ["H", 0.3333, 0.5, 0.2609], ["H", 0.5, 0.8333, 0.2609], ["H", 0.5, 0.3333, 0.2609], ["H", 0.6667, 0.6667, 0.2609], ["H", 0.8333, 0.0, 0.2609], ["H", 0.6667, 0.1667, 0.2609], ["H", 0.8333, 0.5, 0.2609], ["H", 0.0, 0.8333, 0.2609], ["H", 0.0, 0.3333, 0.2609], ["O", 0.0122, 0.0067, 0.6432], ["O", 0.9074, 0.3311, 0.693], ["O", 0.1838, 0.2149, 0.8211], ["O", 0.6189, 0.5494, 0.8652], ["O", 0.5146, 0.2185, 0.7038], ["P", 0.6071, 0.343, 0.7889], ["P", 0.7363, 0.1798, 0.8707], ["Mg", 0.1411, 0.9851, 0.7389], ["O", 0.4988, 0.0767, 0.7503], ["O", 0.0048, 0.0537, 0.7416], ["O", 0.5311, 0.6334, 0.7949], ["O", 0.7837, 0.8274, 0.8427], ["Mg", 0.894, 0.5122, 0.8163], ["Mg", 0.2885, 0.2926, 0.7804], ["O", 0.891, 0.0284, 0.793], ["O", 0.5399, 0.2566, 0.9146], ["O", 0.9929, 0.7314, 0.8943], ["Mg", 0.8432, 0.9362, 0.6673], ["O", 0.0769, 0.5114, 0.7538], ["O", 0.9481, 0.1248, 0.6886], ["O", 0.9773, 0.6873, 0.6868], ["O", 0.7089, 0.4942, 0.8006], ["Mg", 0.8354, 0.4309, 0.6678], ["O", 0.499, 0.0367, 0.9613], ["P", 0.3478, 0.4556, 0.7127], ["O", 0.3809, 0.4459, 0.7452], ["O", 0.0048, 0.5839, 0.8523], ["O", 0.326, 0.1896, 0.965], ["O", 0.1615, 0.9523, 0.6938], ["O", 0.3582, 0.2813, 0.8651], ["Mg", 0.5443, 0.1146, 0.6709], ["Mg", 0.5586, 0.3416, 0.8748], ["Mg", 0.5079, 0.6769, 0.6623], ["O", 0.0559, 0.2018, 0.9233], ["Mg", 0.601, 0.6804, 0.9406], ["O", 0.0047, 0.5039, 0.6436], ["O", 0.3282, 0.1694, 0.7446], ["Mg", 0.5424, 0.6643, 0.7529], ["P", 0.0684, 0.742, 0.8648], ["O", 0.4512, 0.2688, 0.7997], ["P", 0.1439, 0.8156, 0.6796], ["O", 0.5996, 0.0262, 0.8745], ["Mg", 0.5041, 0.3587, 0.6686], ["O", 0.9765, 0.965, 0.9644], ["Mg", 0.419, 0.8559, 0.8789], ["O", 0.7215, 0.5101, 0.6876], ["Mg", 0.24, 0.6964, 0.7354], ["O", 0.8091, 0.2262, 0.902], ["O", 0.3323, 0.6499, 0.6436], ["P", 0.3188, 0.6551, 0.9269], ["Mg", 0.6584, 0.9117, 0.8392], ["O", 0.047, 0.8437, 0.8451], ["Mg", 0.6261, 0.442, 0.9377], ["O", 0.8399, 0.1839, 0.6448], ["Mg", 0.5944, 0.9581, 0.7541], ["P", 0.1427, 0.827, 0.7852], ["O", 0.2269, 0.7485, 0.6925], ["Mg", 0.9826, 0.9567, 0.8224], ["O", 0.6747, 0.8538, 0.9628], ["O", 0.1775, 0.5354, 0.9148], ["O", 0.1249, 0.3285, 0.7721], ["O", 0.6657, 0.2432, 0.7961], ["Mg", 0.2059, 0.5931, 0.847], ["P", 0.8695, 0.0182, 0.7591], ["O", 0.2866, 0.8676, 0.8013], ["O", 0.1079, 0.9512, 0.7871], ["Mg", 0.6646, 0.193, 0.9383], ["Mg", 0.1644, 0.4985, 0.665], ["O", 0.3448, 0.1826, 0.6449], ["Mg", 0.3582, 0.0903, 0.9345], ["O", 0.8293, 0.1699, 0.9622], ["O", 0.7563, 0.6563, 0.926], ["O", 0.6721, 0.838, 0.6431], ["O", 0.1553, 0.8288, 0.6456], ["O", 0.9577, 0.3796, 0.8015], ["Mg", 0.7998, 0.7313, 0.8824], ["O", 0.1462, 0.8331, 0.9621], ["O", 0.5131, 0.5118, 0.6432], ["P", 0.8448, 0.1776, 0.6796], ["O", 0.1732, 0.0434, 0.9116], ["Mg", 0.8051, 0.1658, 0.802], ["O", 0.2182, 0.5643, 0.803], ["O", 0.8207, 0.148, 0.8468], ["O", 0.4269, 0.762, 0.7531], ["O", 0.4409, 0.729, 0.8495], ["P", 0.099, 0.4504, 0.7832], ["Mg", 0.8515, 0.017, 0.9431], ["P", 0.064, 0.089, 0.9039], ["O", 0.1698, 0.8232, 0.751], ["O", 0.6918, 0.079, 0.6901], ["O", 0.4747, 0.603, 0.7026], ["O", 0.4421, 0.6316, 0.913], ["Mg", 0.0157, 0.3129, 0.7319], ["O", 0.7969, 0.7759, 0.6925], ["Mg", 0.6596, 0.6363, 0.8236], ["O", 0.5939, 0.9645, 0.8008], ["P", 0.2232, 0.2714, 0.8524], ["O", 0.9995, 0.4771, 0.9625], ["O", 0.3334, 0.6446, 0.9616], ["P", 0.8221, 0.6649, 0.6783], ["Mg", 0.4677, 0.0503, 0.7983], ["O", 0.698, 0.2905, 0.8586], ["O", 0.4789, 0.9737, 0.6427], ["O", 0.3336, 0.33, 0.6935], ["Mg", 0.4442, 0.5642, 0.8711], ["O", 0.8296, 0.1409, 0.7528], ["O", 0.6536, 0.3118, 0.6455], ["Mg", 0.1735, 0.1734, 0.6657], ["O", 0.3584, 0.8083, 0.9195], ["O", 0.7336, 0.8763, 0.7496], ["Mg", 0.9942, 0.8184, 0.9344], ["O", 0.0171, 0.6836, 0.7943], ["P", 0.4784, 0.1963, 0.7367], ["Mg", 0.4246, 0.739, 0.7991], ["O", 0.517, 0.5055, 0.9639], ["O", 0.0861, 0.1456, 0.8703], ["O", 0.2023, 0.4561, 0.7077], ["O", 0.2283, 0.786, 0.8664], ["O", 0.91, 0.9518, 0.9049], ["O", 0.2334, 0.4196, 0.8577], ["O", 0.1607, 0.3314, 0.644], ["Mg", 0.0008, 0.3587, 0.9294], ["O", 0.8311, 0.6748, 0.644], ["O", 0.6891, 0.3492, 0.9652], ["O", 0.5961, 0.3464, 0.7529]]}, "definitions": "The barrier for holes is the channel's valence edge less the insulator's, and that for electrons is the insulator's conduction edge less the channel's. By our own rule, the glass's valence edge passes over one filled level for every 20 anions, which in oxides usually puts it 0.2 to 0.7 eV under the highest, and with nitrogen can put it further. Its conduction edge passes over up to as many empty levels that are spread over fewer than ten atoms.", "run_times": ["r²SCAN and HSE06 on the channel's crystal (8 atoms): 8 s on 16 vCPUs (Intel Xeon).", "melt, quench and vibrations of the glass with PET-MAD, 6 runs (115 atoms): 2,301 to 2,423 s each on 4 vCPUs (AMD EPYC).", "r²SCAN relaxation of the glass in the DFT code, 6 runs (115 atoms): 158 to 1,501 s each on 16 vCPUs (Intel Xeon).", "levels of the glass in the DFT code, once with HSE06 and twice with dielectric-dependent PBE0, 6 runs (115 atoms): 297 to 558 s each on 16 vCPUs (Intel Xeon).", "melt and quench of the insulator on the channel with PET-MAD, 10 runs (293 atoms): 1,049 to 2,236 s each on 16 vCPUs (AMD EPYC).", "r²SCAN relaxation of the stack in the DFT code, 10 runs (389 atoms): 240 to 535 s each on 16 vCPUs (Intel Xeon)."]}